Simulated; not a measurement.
{"material": "amorphous Ta₅₈Bi₂₅Zn₉Ti₈ oxide", "nominal_atomic_percent": {"Bi": 8.13, "O": 67.48, "Ta": 18.86, "Ti": 2.6, "Zn": 2.93}, "how_its_cells_were_made": "The learned potential PET-MAD-S 1.6 cooled 6 melts of about 100 atoms (starting temperature 4100 to 4500 K) at 91 to 99 K/ps, with its pressure corrected to DFT's, to 45% of their starting temperature, and then to 300 K in a few ps. VASP, in r²SCAN+rVV10 without spin, then relaxed each glass's atoms and volume at 0 K. Springs kept the hot anions from pairing. So fast a quench leaves more disorder than a real glass has, and the composition may really crystallise or unmix.", "cell": "Number 4 of 6. One cell's values scatter about the glass's.", "atoms_in_the_cell": {"Bi": 9, "O": 68, "Ta": 19, "Ti": 2, "Zn": 3}, "structure": {"method": "A learned potential's quench, last relaxed in r²SCAN+rVV10 by our DFT code.", "cubic_cell_side_angstrom": 11.471, "positions_angstrom": {"Bi": [[6.26, 8.88, 5.36], [6.03, 9.5, 9.4], [0.73, 8.9, 1.36], [10.36, 4.21, 8.55], [9.98, 0.21, 1.73], [1.94, 0.22, 3.59], [5.07, 1.62, 9.52], [9.68, 8.49, 8.73], [9.24, 8.03, 2.7]], "O": [[1.55, 3.95, 8.13], [9.64, 2.44, 6.73], [0.93, 1.95, 6.46], [4.74, 11.33, 5.9], [5.25, 1.58, 3.69], [10.94, 4.9, 2.79], [6.35, 3.95, 2.32], [4.73, 11.39, 10.81], [5.3, 9.37, 0.86], [2.12, 6.19, 2.84], [7.08, 2.2, 10.33], [4.89, 9.31, 7.6], [9.61, 9.82, 3.8], [8.52, 2.17, 1.38], [2.04, 5.59, 0.24], [3.76, 3.86, 0.87], [4.01, 4.32, 3.29], [7.64, 10.46, 5.67], [1.77, 2.56, 10.43], [2.83, 1.68, 2.26], [6.03, 3.66, 5.08], [7.76, 9.14, 8.26], [1.19, 4.42, 5.01], [9.43, 11.24, 7.49], [4.98, 6.57, 2.91], [7.79, 5.77, 4.0], [11.45, 4.63, 10.34], [8.74, 4.63, 1.0], [6.24, 0.08, 8.66], [2.22, 10.26, 5.72], [2.19, 9.06, 8.1], [7.49, 7.16, 1.1], [0.64, 8.27, 10.61], [10.11, 9.21, 1.12], [9.63, 6.99, 10.62], [8.91, 3.18, 4.04], [0.53, 11.44, 8.55], [10.8, 0.59, 11.27], [3.39, 2.34, 5.53], [4.63, 6.61, 0.52], [5.33, 2.74, 7.29], [4.15, 7.38, 9.43], [10.8, 0.12, 5.45], [10.34, 5.98, 5.15], [3.03, 8.89, 11.14], [5.56, 1.94, 0.96], [5.74, 6.13, 5.58], [11.33, 7.59, 3.0], [7.17, 1.49, 5.94], [6.64, 8.71, 3.21], [0.44, 10.9, 2.31], [10.95, 2.12, 2.3], [10.64, 8.92, 6.59], [10.9, 2.13, 8.96], [3.56, 4.77, 6.67], [1.71, 6.31, 9.19], [9.29, 6.68, 7.68], [1.32, 7.2, 5.36], [8.65, 4.54, 9.72], [3.3, 0.43, 8.28], [2.0, 11.35, 11.18], [3.87, 4.56, 9.79], [5.96, 5.37, 8.38], [8.21, 8.0, 5.49], [3.12, 10.42, 2.32], [6.41, 4.74, 11.2], [6.86, 7.01, 10.12], [7.93, 4.57, 6.55]], "Ta": [[9.58, 10.16, 5.63], [10.94, 1.02, 7.29], [3.41, 10.46, 7.2], [7.08, 3.01, 0.5], [5.39, 4.66, 6.79], [8.2, 5.83, 10.98], [8.73, 6.23, 5.91], [5.9, 7.85, 1.71], [1.99, 4.45, 10.0], [3.43, 5.52, 1.65], [0.77, 0.94, 10.19], [2.07, 3.49, 6.33], [3.59, 10.44, 0.46], [9.77, 3.54, 2.4], [5.19, 1.64, 5.57], [4.38, 2.65, 2.3], [6.06, 5.13, 3.77], [5.2, 5.99, 10.04], [0.65, 6.1, 4.08]], "Ti": [[2.28, 7.98, 9.59], [8.26, 2.94, 5.71]], "Zn": [[1.12, 8.76, 6.37], [0.06, 6.47, 10.82], [7.54, 0.09, 7.35]]}}, "density": {"method": "The volume that VASP's r²SCAN+rVV10 gave after the learned potential's quench.", "known_error": "It was 4% from the measured density (root mean square) in 45 oxide glasses and dense films.", "g_per_cm3": 7.37}, "thermal_conductivity": {"method": "Calculated by the harmonic theory of Allen and Feldman, in r²SCAN+rVV10 without spin, by our plane-wave PAW DFT code. That relaxed the cell's atoms again at its volume, to 0.003 eV/Å, and found its force constants by perturbation theory, at 500 eV and Γ. They were interpolated to 4×4×4 wavevectors, with the long-ranged forces of the Born charges. A mode's diffusivity sums its couplings to the others by the heat flux, and we gave that sum's delta function a Gaussian's standard deviation of 0.98 meV, which is four spacings of the lower half of the modes. The modes have Bose–Einstein statistics, and the structure is frozen at every temperature. Anharmonicity, the long free paths of sound waves, any electrons' heat and a film's interfaces are left out.", "known_error": "It usually reads low, and it failed its check on films. For about 55 bulk oxide glasses at room temperature, it gave a median 0.8 of the measured value, and 0.65 to 1.1 for eight in ten. About a quarter of those were measured as diffusivities, which we multiplied by our own heat capacities. For 19 oxide and nitride films the median was 0.8 too, but that range was 0.5 to 1.6, and it predicted the changes between one laboratory's films no better than assuming none. In–Zn and In–Ga–Zn oxides read 0.45 to 0.75, and no oxide of Hf or Zr could be checked. Other temperatures are nearly unchecked, and the cold values can be much lower still, as Si₃N₄'s was at 100 K.", "cautions": ["Some of these results are doubtful; see the notes after them."], "at_300_k_w_per_m_k": 0.585, "along_x_y_and_z_at_300_k_w_per_m_k": [0.591, 0.577, 0.586], "by_temperature_w_per_m_k": {"100 K": 0.323, "150 K": 0.422, "200 K": 0.494, "250 K": 0.546, "300 K": 0.585, "400 K": 0.634, "500 K": 0.663, "600 K": 0.681}, "notes_on_the_results": {"cautions": ["In this cell, some interpolated modes away from Γ are imaginary, and are left out."]}}, "dielectric_response": {"method": "Perturbation theory in r²SCAN+rVV10 by our DFT code, on a shifted 2×2×2 mesh, with the ions' part from the harmonic modes at Γ. One soft mode can dominate that part in a cell.", "known_error": "These weren't themselves checked against measurements. In 356 oxide cells both constants were a median 2% above those of a method in VASP, whose static constant erred by about 25% against measured oxides. That one was 1.6 to 1.8 times too high for five of nine films with much La or Zr, and only 0.4 to 0.6 of the four highest measured constants, those of Nb₂O₅, SrTa₂O₆, LaLuO₃ and a bismuth borate.", "electronic_dielectric_constant": 4.35, "static_dielectric_constant": 21.0, "mean_born_charges_e": {"Bi": 4.19, "O": -2.49, "Ta": 6.04, "Ti": 4.91, "Zn": 2.26}}, "run_times": ["r²SCAN+rVV10 relaxation, perturbation theory with a field and Allen–Feldman sums in our DFT code (101 atoms): 748 s on 16 vCPUs (AMD EPYC)."]}